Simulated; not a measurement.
{"formula": "CaNbF6", "space_group": "C2/m", "property": "infrared spectrum", "method": {"name": "r²SCAN, from the harmonic vibrations at Γ and the Born charges, with those charges from Berry phases, and with the electronic permittivity in HSE06", "program": "dft", "known_error": "In our tests of r²SCAN on 200 measured infrared and Raman lines of 41 crystals, half of the frequencies were within 1.6% and nine in ten within 7%, soft ones worst, but no intensity was compared with a measurement; none of those tests was on a magnet."}, "notes": ["In our tests HSE06's electronic permittivity was 5% below the measured one in MnO, and 7 to 25% below PBEsol+U's in four oxides.", "By symmetry, the optical modes are 5Ag + 4Bg, seen in Raman spectra alone; and 5Au + 7Bu, seen in infrared spectra alone.", "Only a few kinds of bond are examined in naming a mode's motion, so it may also stretch others.", "The lines are at their harmonic, transverse frequencies. Stability away from Γ wasn't calculated. Intensities are areas, averaged over directions and for a mole of the formula as it's written. A relative one has the largest as 100, and is null where symmetry forbids the line. Brackets give the direction of the field that is absorbed. Only the main shares of the kinetic energy are given.", "The remaining notes are on the crystal's structure and ground state.", "r²SCAN can choose the wrong magnetic order, or give one to a crystal that really has none."], "caution": "Some of these results are doubtful; see the notes after them.", "structure": {"cell": {"a": 10.017, "b": 6.092, "c": 5.872, "beta": 122.55}, "sites": [["Ca", "2a", 0, 0, 0], ["Nb", "2d", 0, 0.5, 0.5], ["F", "4i", 0.2665, 0, 0.2531], ["F", "8j", 0.0006, 0.2624, 0.7312]], "relaxed_in": "r²SCAN", "starting_structure": "a calculated one, made by putting other elements into a structure from the Materials Project or the Crystallography Open Database and relaxing it with the learned potential PET-OMat"}, "values": {"infrared_active_lines": 12, "strongest_line_cm-1": 523, "its_intensity_km_per_mol": 799, "total_intensity_km_per_mol": 3057, "highest_polar_longitudinal_frequency_cm-1": 656, "lines": [{"frequency_cm-1": 5, "symmetry": "Bg", "relative_intensity": null, "raman_active": true, "kinetic_energy": "F 100%", "motion": "turns NbF₆ groups"}, {"frequency_cm-1": 12, "symmetry": "Ag", "relative_intensity": null, "raman_active": true, "kinetic_energy": "F 100%", "motion": "turns NbF₆ groups"}, {"frequency_cm-1": 16, "symmetry": "Bg", "relative_intensity": null, "raman_active": true, "kinetic_energy": "F 100%", "motion": "turns NbF₆ groups"}, {"frequency_cm-1": 111, "symmetry": "Au (∥ b)", "relative_intensity": 6, "raman_active": false, "kinetic_energy": "F 94%", "motion": "bends NbF₆ groups"}, {"frequency_cm-1": 112, "symmetry": "Bu (⊥ b)", "relative_intensity": 5, "raman_active": false, "kinetic_energy": "F 95%", "motion": "bends NbF₆ groups"}, {"frequency_cm-1": 140, "symmetry": "Au (∥ b)", "relative_intensity": 0, "raman_active": false, "kinetic_energy": "F 100%", "motion": "bends NbF₆ groups"}, {"frequency_cm-1": 179, "symmetry": "Bu (⊥ b)", "relative_intensity": 22, "raman_active": false, "kinetic_energy": "F 67%, Ca 21%", "motion": "bends NbF₆ groups"}, {"frequency_cm-1": 205, "symmetry": "Bu (⊥ b)", "relative_intensity": 21, "raman_active": false, "kinetic_energy": "F 65%, Ca 31%", "motion": "bends NbF₆ groups"}, {"frequency_cm-1": 206, "symmetry": "Au (∥ b)", "relative_intensity": 21, "raman_active": false, "kinetic_energy": "F 67%, Ca 30%", "motion": "bends NbF₆ groups"}, {"frequency_cm-1": 207, "symmetry": "Ag", "relative_intensity": null, "raman_active": true, "kinetic_energy": "F 100%", "motion": "bends NbF₆ groups"}, {"frequency_cm-1": 211, "symmetry": "Bg", "relative_intensity": null, "raman_active": true, "kinetic_energy": "F 100%", "motion": "bends NbF₆ groups"}, {"frequency_cm-1": 214, "symmetry": "Ag", "relative_intensity": null, "raman_active": true, "kinetic_energy": "F 100%", "motion": "bends NbF₆ groups"}, {"frequency_cm-1": 275, "symmetry": "Bu (⊥ b)", "relative_intensity": 7, "raman_active": false, "kinetic_energy": "Ca 63%, Nb 29%"}, {"frequency_cm-1": 293, "symmetry": "Ag", "relative_intensity": null, "raman_active": true, "kinetic_energy": "F 100%", "motion": "stretches Nb–F antisymmetrically"}, {"frequency_cm-1": 293, "symmetry": "Bg", "relative_intensity": null, "raman_active": true, "kinetic_energy": "F 100%", "motion": "stretches Nb–F antisymmetrically"}, {"frequency_cm-1": 296, "symmetry": "Au (∥ b)", "relative_intensity": 5, "raman_active": false, "kinetic_energy": "Ca 52%, Nb 30%, F 19%"}, {"frequency_cm-1": 297, "symmetry": "Bu (⊥ b)", "relative_intensity": 5, "raman_active": false, "kinetic_energy": "Ca 51%, Nb 30%, F 20%"}, {"frequency_cm-1": 493, "symmetry": "Bu (⊥ b)", "relative_intensity": 92, "raman_active": false, "kinetic_energy": "F 79%, Nb 21%", "motion": "stretches Nb–F antisymmetrically"}, {"frequency_cm-1": 523, "symmetry": "Au (∥ b)", "relative_intensity": 100, "raman_active": false, "kinetic_energy": "F 74%, Nb 26%", "motion": "stretches Nb–F antisymmetrically"}, {"frequency_cm-1": 524, "symmetry": "Bu (⊥ b)", "relative_intensity": 100, "raman_active": false, "kinetic_energy": "F 74%, Nb 26%", "motion": "stretches Nb–F antisymmetrically"}, {"frequency_cm-1": 643, "symmetry": "Ag", "relative_intensity": null, "raman_active": true, "kinetic_energy": "F 100%", "motion": "stretches Nb–F symmetrically"}]}, "ground_state": {"method": "r²SCAN", "program": "dft", "energy_above_hull_meV_per_atom": 28, "magnetic_order": "ferromagnetic", "kind_of_order_is_decided_in_this_method": false}, "notes_on_the_results": {"notes": ["The second strongest line, at 524 cm⁻¹, is 100% as strong as the strongest, so a small error could make them change places.", "The Born charges, as means over directions and each element's atoms, are 2.69 for Ca, 4.35 for Nb and −1.17 for F. A line's dipole needn't follow from the mean Born charges, since their principal values run from −2.37 to −0.53 for F.", "The lowest vibration at Γ, at 5 cm⁻¹, is too near zero to tell whether the crystal would distort.", "The remaining notes are on the crystal's structure and ground state.", "The crystal's structure is within 0.1 Å of space group R-3m.", "The crystal's relaxation began in space group Fm-3m with 8 atoms in the primitive cell, and didn't keep that symmetry.", "The magnetic order is undecided, since the lowest states are too close to rank with confidence.", "The gap depends on the order: in r²SCAN and on the same k-points, another state, with opposed spins and no net moment, has a gap that is 0.07 eV wider.", "Without a U, the gap in r²SCAN of a compound with moments on an open d shell can be several times too narrow."]}, "run_times": {"this_property": ["r²SCAN finite-difference Γ-point phonons with their ground state (8 atoms, 144 k-points, spin-polarised): 95 s on 16 vCPUs (AMD EPYC).", "r²SCAN single point with Berry-phase polarisation, 15 runs (8 atoms, 7×7×7 k-mesh, spin-polarised): 9 to 40 s each on 16 vCPUs, summing to 5.3 min.", "HSE06 single point (8 atoms, 48 k-points, spin-polarised): 20 s on 16 vCPUs (AMD EPYC).", "HSE06 DFPT permittivity and Born charges with their ground state (8 atoms, 48 k-points, further k-points of its own for the field's response, spin-polarised): 96 s on 32 vCPUs (AMD EPYC).", "Together these used 2.8 vCPU-hours."]}}